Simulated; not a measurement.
{"formula": "Na4Rh3IrSe8", "space_group": "R-3m", "property": "orbital make-up of the electronic states", "method": {"name": "r²SCAN, with Löwdin's projections of the states", "program": "our DFT code", "known_error": "In our tests on 61 crystals, our DFT code and VASP agreed within 0.05 eV on a centre and 1 point on a share nine times in ten, but another choice of orbitals often changes a share by 10 to 60% of itself, and typically moves a centre by 0.1 eV, or by 0.3 for an early metal's d and 0.7 for a metal's p."}, "notes": ["Our DFT code projects the states on free atoms' orbitals, made orthogonal by Löwdin's method, and our own script averages over energy, so counts and shares are approximate.", "A shell's centre is the mean energy of the middle 80% of its filled states, over all its element's atoms, and its marks are the means around their 10% and 90% points. Its count includes its share of the bonds, so a formally empty shell has one too.", "Energies are from the valence-band top, and states are counted down to −12 eV, or −17 for Se 4p. A shell may have gaps between its marks, so its centre is a mean and needn't be a level. Weight in a distant band can pull a mark far out, and the centre too.", "The shares of the highest filled and the lowest empty state are means over any states that are degenerate with them. Those within 0.3 eV can differ, since a flatter band nearby can outweigh that state.", "The rest of the states lies in shells that aren't named, such as most elements' outer s, or in no orbital, as between the atoms. Most metals' empty p shells aren't projected on, so their neighbours' counts and shares take in part of that weight.", "These states are calculated without spin–orbit coupling, which would split Ir 5d and Se 4p."], "values": {"filled_shells": {"Rh 4d": {"electrons_per_atom": 8.0, "centre_eV": -2.3, "lower_mark_eV": -4.7, "upper_mark_eV": -0.7}, "Ir 5d": {"electrons_per_atom": 7.7, "centre_eV": -2.35, "lower_mark_eV": -4.9, "upper_mark_eV": -0.4}, "Se 4p": {"electrons_per_atom": 4.6, "centre_eV": -3.21, "lower_mark_eV": -5.2, "upper_mark_eV": -0.7}}, "shares_within_0.3_eV_of_the_valence_band_top_percent": {"Se 4p": 51, "Ir 5d": 26, "Rh 4d": 21, "the rest": 3}, "shares_within_0.3_eV_of_the_conduction_band_bottom_percent": {"Rh 4d": 45, "Se 4p": 29, "Ir 5d": 2, "the rest": 24}, "shares_of_the_highest_filled_state_percent": {"Se 4p": 47, "Rh 4d": 30, "Ir 5d": 21, "the rest": 2}, "shares_of_the_lowest_empty_state_percent": {"Rh 4d": 49, "Se 4p": 22, "the rest": 28}}, "structure": {"cell": {"a": 7.572, "c": 19.723}, "sites": [["Na", "3a", 0, 0, 0], ["Na", "9e", 0.5, 0, 0], ["Rh", "9d", 0.5, 0, 0.5], ["Ir", "3b", 0, 0, 0.5], ["Se", "6c", 0, 0, 0.2307], ["Se", "18h", 0.1666, 0.8334, 0.5636]], "relaxed_in": "r²SCAN", "starting_structure": "a calculated one from the Alexandria database"}, "ground_state": {"method": "r²SCAN", "program": "our DFT code", "energy_above_hull_meV_per_atom": 22, "magnetic_order": "none"}, "notes_on_the_results": {"notes": ["The remaining notes are on the crystal's structure and ground state.", "At its size, the gap in r²SCAN is typically 20 to 40% too narrow, by our tests, and can be under half the real one."]}, "run_times": {"this_property": ["Our DFT code, r²SCAN single point with density of states (16 atoms, 5×5×5 k-mesh, 9×9×9 k-mesh for the density of states): 50 s on 16 vCPUs (Intel Xeon)."]}}